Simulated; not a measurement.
{"formula": "Y3Pd", "space_group": "Cmcm", "property": "orbital make-up of the electronic states", "method": {"name": "r²SCAN, with Löwdin's projections of the states", "program": "our DFT code", "known_error": "In our tests on 61 crystals, our DFT code and VASP agreed within 0.05 eV on a centre and 1 point on a share nine times in ten, but another choice of orbitals often changes a share by 10 to 60% of itself, and typically moves a centre by 0.1 eV, or by 0.3 for an early metal's d and 0.7 for a metal's p."}, "notes": ["Our DFT code projects the states on free atoms' orbitals, made orthogonal by Löwdin's method, and our own script averages over energy, so counts and shares are approximate.", "A shell's centre is the mean energy of the middle 80% of its filled states, over all its element's atoms, and its marks are the means around their 10% and 90% points. Its count includes its share of the bonds, so a formally empty shell has one too.", "Energies are from the Fermi level, and states are counted down to −12 eV, or −17 for Y 4d. A shell may have gaps between its marks, so its centre is a mean and needn't be a level. Weight in a distant band can pull a mark far out, and the centre too.", "Densities of states are of both spins, and are converged to about 5%, except beside narrow peaks and in dips. Those at the Fermi level are averaged over about 0.1 eV, so beside a steep edge they take in its tail.", "The rest of the states lies in shells that aren't named, such as most elements' outer s, or in no orbital, as between the atoms. Most metals' empty p shells aren't projected on, so their neighbours' counts and shares take in part of that weight.", "The d shell of Y is wide enough to take in part of the neighbours' states, so its weight in the filled states and at the Fermi level can be too high.", "The remaining notes are on the crystal's structure and ground state.", "r²SCAN can give a metal moments that are too large, or that the real one lacks, and can choose the wrong order."], "caution": "The crystal's structure or ground state is in some doubt; see the notes after the results.", "values": {"filled_shells": {"Y 4d": {"electrons_per_atom": 2.0, "centre_eV": -1.35, "lower_mark_eV": -3.6, "upper_mark_eV": -0.2}, "Pd 4d": {"electrons_per_atom": 9.2, "centre_eV": -3.58, "lower_mark_eV": -3.9, "upper_mark_eV": -3.1}}, "states_at_the_fermi_level_per_eV_per_atom": 0.85, "mean_states_per_eV_per_atom_in_ranges_from_the_fermi_level": {"−1.5 to 0 eV": 0.8, "−0.3 to 0 eV": 1.02, "0 to 0.3 eV": 0.86, "0 to 1.5 eV": 1.1}, "shares_at_the_fermi_level_percent": {"Y 4d": 81, "Pd 4d": 3, "the rest": 16}, "states_at_the_fermi_level_per_eV_per_atom_of_its_element": {"Y 4d": 0.93, "Pd 4d": 0.098}}, "structure": {"cell": {"a": 3.736, "b": 12.371, "c": 9.72}, "sites": [["Y", "4c", 0, 0.0736, 0.25], ["Y", "8f", 0, 0.3629, 0.0656], ["Pd", "4c", 0, 0.7606, 0.25]], "relaxed_in": "r²SCAN", "starting_structure": "a calculated one from the Alexandria database"}, "ground_state": {"method": "r²SCAN", "program": "our DFT code", "energy_above_hull_meV_per_atom": 22, "magnetic_order": "antiferromagnetic", "kind_of_order_is_decided_in_this_method": false}, "notes_on_the_results": {"notes": ["Within 1.5 eV of the Fermi level the density of states, per eV and atom and averaged over about 0.1 eV, is highest (1.42) at +0.90 eV. Within 1.5 eV of the Fermi level it is lowest (0.51) at −1.35 eV.", "The remaining notes are on the crystal's structure and ground state.", "The crystal lies 22 meV per atom above another structure of this formula, one from the Materials Project in space group Pnma.", "The magnetic order is undecided, since the lowest states are too close to rank with confidence."]}, "run_times": {"this_property": ["Our DFT code, r²SCAN single point with density of states (16 atoms, 120 k-points, 756-point k-mesh for the density of states, spin-polarised): 96 s on 16 vCPUs (AMD EPYC)."]}}